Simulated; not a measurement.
{"formula": "Sc2MgAu6", "space_group": "C2/m", "property": "plasma frequency and Fermi velocity", "method": {"name": "r²SCAN", "program": "The DFT code and BoltzTraP2 26.3.1", "known_error": "In our tests on 28 metals, its plasma frequencies missed the measured ones by 13% in the median and were mostly too high, most of all in the magnets Fe and FeSn, at 1.7 and 2.6 times the measured."}, "notes": ["BoltzTraP2 interpolated the bands from 1086 irreducible k-points. The sums over the Fermi surface are at 300 K, without spin–orbit coupling. The plasma frequency is Drude's, unscreened. All electrons are taken to have one mean free path λ, which isn't calculated. Correlations that make electrons heavier are left out."], "values": {"plasma_frequency_eV": 4.07, "rms_fermi_velocity_1e5_m_per_s": 5.08, "resistivity_times_mean_free_path_1e-16_ohm_m2": 16.9, "lowest_plasma_frequency_eV": 3.59, "highest_plasma_frequency_eV": 4.7, "resistivity_times_mean_free_path_along_best_axis_1e-16_ohm_m2": 13.2, "resistivity_times_mean_free_path_along_worst_axis_1e-16_ohm_m2": 20.7}, "structure": {"cell": {"a": 4.999, "b": 15.069, "c": 5.009, "beta": 119.57}, "sites": [["Sc", "4g", 0, 0.164, 0], ["Mg", "2c", 0, 0, 0.5], ["Au", "4i", 0.3266, 0, 0.1739], ["Au", "8j", 0.1669, 0.3322, 0.3291]], "relaxed_in": "r²SCAN", "starting_structure": "a calculated one from the Alexandria database"}, "ground_state": {"method": "r²SCAN", "program": "dft", "energy_above_hull_meV_per_atom": 55, "magnetic_order": "none"}, "notes_on_the_results": {"notes": ["The plasma frequency is 4.70 eV at 6° from the normal to the ab plane, 3.83 at 6° from a and 3.59 along b, with a root mean square of 4.07. On their own k-mesh, these sums have 0.45 states per eV and atom at the Fermi level.", "The resistivity times λ is 13.2 × 10⁻¹⁶ Ω m² normal to the ab plane, 18.9 along a and 20.7 along b, with a harmonic mean of 16.9."]}, "run_times": {"this_property": ["r²SCAN single point with band energies, 6 runs (9 atoms, 320 k-points): from 12 s (bands at 160 k-points) to 21 s (bands at 320 k-points) on 16 vCPUs (AMD EPYC), summing to 1.7 min.", "BoltzTraP2, band interpolation and Boltzmann transport, 3 runs (9 atoms, 6 bands): from 6 s (160 irreducible k-points) to 13 s (1,086 irreducible k-points) on 4 vCPUs (AMD EPYC), summing to 26 s.", "Together these used 29 vCPU-minutes."]}}